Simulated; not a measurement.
{"formula": "Rb2PmBiS4", "space_group": "P2/m", "property": "refractive index and optical absorption", "method": {"name": "r²SCAN+rVV10 by independent particles, moved to HSE06's gap, without excitons, local fields, phonons or spin–orbit coupling", "program": "Our DFT code (and our DFT code for the ground state's spin–orbit coupling)", "known_error": "We have no test with 4f electrons held in the core, and in our tests on 54 other crystals with direct gaps over 1.2 eV, it missed the refractive index measured below the gap by 3% on average."}, "notes": ["If p, d or f levels of Bi form a band edge, spin–orbit coupling mixes them, which can shrink the spread between polarisations. The 4f electrons of Pm are held in the core, so every transition from or to them is missing, and the real crystal can absorb light below these onsets.", "The onsets share the error of HSE06's gap. In our tests on 56 compounds of Tl, Pb or Bi, HSE06 without spin–orbit coupling missed the measured gap by 0.5 eV on average, and was usually too wide.", "Coordinates of k are in the reciprocal axes of the conventional cell.", "The remaining notes are on the crystal's structure and ground state.", "Pm is calculated as trivalent, with its 4f electrons held in the core, so their moment and levels are left out. Its PAW file is pslibrary's, regenerated with an added f projector that was set by agreement with VASP.", "Without spin–orbit coupling, the gap in r²SCAN+rVV10 of a compound of Pb, Bi or Po can be far wider than the real one, as it is in PbTe and Bi₂Te₃.", "With spin–orbit coupling a gap in r²SCAN+rVV10 is usually too narrow, so it needn't be nearer the real one than the gap without."], "values": {"refractive_index_at_long_wavelengths": 2.43, "electronic_permittivity": 5.9, "refractive_index_at_589_nm": 2.61, "refractive_index_at_589_nm_by_polarisation": {"nearly perpendicular to the ab plane": 2.44, "at 4° from a": 2.68, "along b": 2.7}, "birefringence_at_long_wavelengths": 0.186, "birefringence_at_589_nm": 0.26, "abbe_number": 9.9, "onset_of_direct_absorption_at_1_per_μm_eV": 3.07, "onset_above_band_gap_eV": 0.35, "onset_of_direct_absorption_at_10_per_μm_eV": 3.62, "direct_absorption_at_589_nm_per_μm": 0, "efficiency_of_an_ideal_solar_cell_0.5_μm_thick_by_direct_absorption_percent": 3.7}, "structure": {"cell": {"a": 7.204, "b": 4.146, "c": 7.987, "beta": 107.36}, "sites": [["Rb", "1a", 0, 0, 0], ["Rb", "1e", 0.5, 0.5, 0], ["Pm", "1f", 0, 0.5, 0.5], ["Bi", "1g", 0.5, 0, 0.5], ["S", "2m", 0.2323, 0, 0.6998], ["S", "2n", 0.2649, 0.5, 0.2985]], "relaxed_in": "r²SCAN+rVV10", "starting_structure": "a calculated one from the Alexandria database"}, "ground_state": {"method": "r²SCAN+rVV10", "program": "Our DFT code, and our DFT code for spin–orbit coupling", "energy_above_hull_meV_per_atom": 0, "magnetic_order_without_4f_moments": "none"}, "notes_on_the_results": {"notes": ["Every transition is moved up by 0.39 eV, which makes the least direct gap 2.92 eV, as in HSE06. The band gap in HSE06 is 2.72 eV, and without phonons nothing is absorbed between the two.", "The transition across r²SCAN+rVV10's least direct gap, at the zone-boundary point k = (0.5, 0, 0), is allowed: its Kane energy 2|p|²/m is 1.32 eV, as a mean over polarisations.", "Some polarisation reaches 1 per μm at 2.94 eV, and at 3.48 eV all of them do, a spread of 0.54 eV. The first polarisation lies nearly perpendicular to the bc plane and the last at 23° from c, 72° apart.", "Up to 10 eV, the mean ε₂, smoothed by 0.1 eV, has peaks of 11 at 4.2 eV, 11 at 5.1 eV and 5.6 at 6.8 eV.", "The mean indices, the absorption, its onsets and the efficiency are from n and k averaged over the three principal polarisations, whose permittivities are the eigenvalues of the complex tensor. The electronic permittivity is the mean of those eigenvalues in the static limit, and so needn't be the mean index squared.", "Sunlight (AM1.5G) offers 3.8 mA/cm² above the band gap of 2.72 eV, of which a film 500 nm thick on a mirror, with no reflection at its front, absorbs 1.7 by direct transitions. With only the radiative loss of a perfect absorber with that gap, a film's efficiency would be 3.7%.", "Spin–orbit coupling, which is left out, narrows the least direct gap by an estimated 0.54 eV, and may move the onsets by as much. The Abbe number would be lower, with the edge so near to blue light. A solar cell's efficiency could be far from this one. That estimate is from r²SCAN's gaps with and without the coupling, in our DFT code.", "The remaining notes are on the crystal's structure and ground state.", "The earlier builds can't add it with PAW files that hold 4f electrons in the core. The two runs' gaps are 1.87 eV with the coupling and 2.37 eV without it, and the gap that is given adds that change to the ground state's own."]}, "run_times": {"this_property": ["Our DFT code, HSE06 single point with band energies (8 atoms, 50 k-points, bands at 7 k-points): 1.9 min on 16 vCPUs (Intel Xeon).", "Our DFT code, r²SCAN+rVV10 single point with independent-particle optics (8 atoms, 72 k-points, 36-point k-mesh for the optics, 80 bands, k·p interpolation between the k-points): 50 s on 4 vCPUs (Intel Xeon).", "Our DFT code, r²SCAN+rVV10 single point with independent-particle optics (8 atoms, 72 k-points, 1 k-point for the optics, 23 empty bands): 24 s on 4 vCPUs (Intel Xeon).", "Together these used 36 vCPU-minutes."]}}